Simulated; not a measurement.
{"formula": "C2H8NNaO6P2", "space_group": "P-1", "property": "point defect", "of": {"defect": "H vacancy", "site": ["H", "2i", 0.2473, 0.9162, 0.9757]}, "method": {"name": "DD-RSH-CAM supercell at one k-point, with the atoms held where r²SCAN+rVV10 left them after a search in PBEsol, and corrected for its size", "program": "VASP 6.6.1, with our DFT code for the band gap and the permittivities, and pydefect 0.10.1 for the correction"}, "notes": ["Only the nearest neighbours are listed, so longer bonds may be left out.", "In our tests on nine oxides of Zn, Cd or main-group metals, DD-RSH-CAM's gap was always wider than the measured one, by 0.7 eV on average. So this gap may be too wide, and levels may lie nearer one edge or both than is given.", "The remaining notes are on the crystal's structure and ground state.", "The gap in r²SCAN+rVV10 is typically 20 to 30% too narrow, by our tests."], "caution": "Some of these results are doubtful; see the notes after them.", "structure": {"cell": {"a": 5.502, "b": 7.965, "c": 8.99, "alpha": 98.56, "beta": 101.96, "gamma": 101.45}, "sites": [["Na", "2i", 0.0506, 0.3711, 0.3499], ["C", "2i", 0.2536, 0.1966, 0.7687], ["C", "2i", 0.3002, 0.2928, 0.9362], ["P", "2i", 0.3483, 0.9878, 0.7675], ["P", "2i", 0.4044, 0.3437, 0.6532], ["O", "2i", 0.1703, 0.8855, 0.8591], ["O", "2i", 0.2413, 0.4721, 0.6332], ["O", "2i", 0.2728, 0.8823, 0.6045], ["O", "2i", 0.3138, 0.5941, 0.2754], ["O", "2i", 0.3485, 0.2223, 0.4852], ["O", "2i", 0.3742, 0.9749, 0.1481], ["N", "2i", 0.028, 0.844, 0.3009], ["H", "2i", 0.0824, 0.8962, 0.4183], ["H", "2i", 0.0983, 0.7314, 0.289], ["H", "2i", 0.1316, 0.9254, 0.2441], ["H", "2i", 0.23, 0.4118, 0.9389], ["H", "2i", 0.2014, 0.2111, 1.0031], ["H", "2i", 0.2473, 0.9162, 0.9757], ["H", "2i", 0.4998, 0.188, 0.4549], ["H", "2i", 0.5033, 0.328, 0.9927]], "relaxed_in": "r²SCAN+rVV10", "starting_structure": "a measured one from the Crystallography Open Database"}, "values": {"host_band_gap_eV": 9.87, "stable_charges": [1, -1], "transition_levels": [{"charges": "+1/-1", "above_valence_band_eV": 3.68, "below_conduction_band_eV": 6.19}]}, "ground_state": {"method": "r²SCAN+rVV10", "program": "our DFT code", "energy_above_hull_meV_per_atom": 82, "magnetic_order": "none"}, "notes_on_the_results": {"notes": ["Charges from +1 to −3 were calculated, in a supercell of 120 atoms whose images lie 10.5 Å apart. There, at one mean-value k-point, away from Γ, VASP relaxed eleven defect structures with PBEsol, and then, with r²SCAN+rVV10, the best at each charge that the defect held. A relaxation stops, often at its first step in the second functional, once it is predicted to gain under 4 meV more in the first or 8 meV in the second, and that gain is counted. One that runs out of steps may have up to 50 meV left. The size correction (after Kumagai and Oba) uses a static permittivity of 3.8 to 5.0 by axis. Of three sites it is on the one that is lowest at a charge of −1, by 0.38 and 0.58 eV in PBEsol. Its other charges were started only there, and on another site its levels may differ. Of the eight sites that H has, only three were calculated.", "VASP then ran DD-RSH-CAM on three of the defect's structures and on the perfect cell, with the atoms held. Those are the states that were stable in r²SCAN or might become so, and the hybrid hasn't tested any other charge. The valence-band top is the perfect cell's highest level, moved by r²SCAN's step from its k-point to the true top, and the gap of 9.9 eV is DD-RSH-CAM's by our DFT code. DD-RSH-CAM's share of exact exchange falls from 100% at short range to 41% at long range, which is the inverse of the crystal's electronic permittivity, and is half way between at 0.3 Å.", "As the Fermi level rises through the gap, the defect's charge goes from +1 to −1. (+1/−1) lies 3.68 eV above the valence-band top and 6.19 eV below the conduction-band bottom. It takes more than one electron at once (negative U), and there the charge 0 lies 0.81 eV higher.", "Counting from the valence-band top, the study from r²SCAN+rVV10's energies, in HSE06's gap of 7.2 eV, has (+1/−1) at 2.09 eV. That puts (+1/−1) 5.14 eV below HSE06's conduction-band bottom.", "At a charge of −1, its nearest O (at first 1.02 Å away) moves about 0.3 Å outwards. At a charge of +1, one H atom nearby moves 1.4 Å, and then has 1 O at 1.00 Å.", "At a charge of +1, DD-RSH-CAM leaves a force of 2.1 eV/Å, net of any in the perfect cell, on an atom, so that state might gain up to some tenths of an eV by relaxing."], "on_the_method": {"known_error": "This sort of defect wasn't checked systematically, but donors' levels deeper than 0.1 eV were 0.4 eV from measured ones on average, and anion vacancies' 0.2 eV."}}, "run_times": {"this_property": ["Our DFT code, r²SCAN DFPT permittivity and Born charges with their ground state (40 atoms, 24 k-points, further k-points of its own for the field's response): 17 s on 16 vCPUs (Intel Xeon).", "Our DFT code, RPA@r²SCAN dielectric matrix at one q-point with its ground state (40 atoms, 2 k-points, 1,544 empty bands, 150 eV screening cutoff): 66 s on 16 vCPUs (Intel Xeon).", "Our DFT code, DD-RSH-CAM single point (40 atoms, 16 k-points): 61 s on 16 vCPUs (AMD EPYC).", "Our DFT code, DD-RSH-CAM's screened stand-in single point with band energies (40 atoms, 16 k-points, bands at 1 k-point): 96 s on 16 vCPUs (AMD EPYC).", "Our DFT code, r²SCAN single point, 2 runs (40 atoms): 6 s (24 k-points) and 15 s (112 k-points) on 16 vCPUs (AMD EPYC).", "Our DFT code, r²SCAN single point with band energies, 2 runs (40 atoms, 24 k-points): 11 s (bands at 15 k-points) and 19 s (bands at 112 k-points) on 16 vCPUs (AMD EPYC).", "Our DFT code, HSE06 single point with band energies (40 atoms, 16 k-points, bands at 1 k-point): 1.8 min on 16 vCPUs (AMD EPYC).", "Our DFT code, r²SCAN single point with band energies (40 atoms, 72 k-points, bands at 4 k-points): 13 s on 16 vCPUs (AMD EPYC).", "Our DFT code, r²SCAN DFPT Γ-point phonons, permittivity and Born charges with their ground state (40 atoms, 24 k-points, further k-points of its own for the field's response): 93 s on 16 vCPUs (AMD EPYC).", "pydefect, finite-size charge corrections, 14 runs: 2 to 3 s each on 4 vCPUs, summing to 33 s.", "Its runs, timed or not, include those on the perfect crystal, and the semilocal search for the defect's structures."]}}